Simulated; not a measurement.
{"material": "amorphous In₆₇Ga₁₇Al₁₆ oxide", "nominal_atomic_percent": {"Al": 6.4, "Ga": 6.8, "In": 26.8, "O": 60.0}, "how_its_cells_were_made": "The learned potential PET-MAD-S 1.6 cooled 6 melts of about 100 atoms (starting temperature 3100 to 3700 K) at 67 to 82 K/ps, with its pressure corrected to DFT's, to 45% of their starting temperature, and then to 300 K in a few ps. VASP, in r²SCAN+rVV10 without spin, then relaxed each glass's atoms and volume at 0 K. Springs kept the hot anions from pairing. So fast a quench leaves more disorder than a real glass has, and the composition may really crystallise or unmix.", "cells": 6, "density": {"method": "The volume that VASP's r²SCAN+rVV10 gave after the learned potential's quench.", "known_error": "It was 4% from the measured density (root mean square) in 45 oxide glasses and dense films.", "g_per_cm3": 6.16}, "thermal_conductivity": {"method": "Calculated by the harmonic theory of Allen and Feldman, in r²SCAN+rVV10 without spin, by our plane-wave PAW DFT code. That relaxed each cell's atoms again at its volume, to 0.003 eV/Å, and found its force constants by perturbation theory, at 500 eV and Γ. They were interpolated to 4×4×4 wavevectors, with the long-ranged forces of the Born charges. A mode's diffusivity sums its couplings to the others by the heat flux, and we gave that sum's delta function a Gaussian's standard deviation of 1.1 meV, which is four spacings of the lower half of the modes. The modes have Bose–Einstein statistics, and the structure is frozen at every temperature. Anharmonicity, the long free paths of sound waves, any electrons' heat and a film's interfaces are left out.", "known_error": "It usually reads low, and it failed its check on films. For about 55 bulk oxide glasses at room temperature, it gave a median 0.8 of the measured value, and 0.65 to 1.1 for eight in ten. About a quarter of those were measured as diffusivities, which we multiplied by our own heat capacities. For 19 oxide and nitride films the median was 0.8 too, but that range was 0.5 to 1.6, and it predicted the changes between one laboratory's films no better than assuming none. In–Zn and In–Ga–Zn oxides read 0.45 to 0.75, and no oxide of Hf or Zr could be checked. Other temperatures are nearly unchecked, and the cold values can be much lower still, as Si₃N₄'s was at 100 K.", "numerical_tests": "In tests on three to fourteen oxide cells each, other k-points, a higher cutoff or HSE06 moved the value at 300 K by under 2%. Twice the atoms moved Al₂O₃'s by 2%, and SiO₂'s by −1 ± 8%. VASP's force constants, with our own sum, agreed within 3% in two cells.", "at_300_k_w_per_m_k": 0.769, "its_standard_error_over_the_cells": 0.02, "by_cell_at_300_k_w_per_m_k": {"1": 0.765, "2": 0.788, "3": 0.76, "4": 0.713, "5": 0.742, "6": 0.848}, "thermal_diffusivity_at_300_k_mm2_per_s": 0.308, "by_temperature_w_per_m_k": {"100 K": 0.415, "150 K": 0.555, "200 K": 0.653, "250 K": 0.722, "300 K": 0.769, "400 K": 0.828, "500 K": 0.859, "600 K": 0.878}}, "minimum_thermal_conductivity": {"method": "Cahill and Pohl's formula, for comparison, with the speeds of sound from Voigt's averages of VASP's r²SCAN+rVV10 elastic constants. For those a learned potential proposed how the ions follow a strain.", "known_error": "For about 75 oxides and nitrides, the value at 300 K was a median 1.0 times the measured one, and 0.7 to 1.6 for eight in ten. Such cells' Young's moduli average about a fifth under the measured ones, so the speeds are probably a tenth low.", "longitudinal_and_transverse_speeds_km_per_s": [5.34, 2.71], "at_300_k_w_per_m_k": 0.97, "at_high_temperature_w_per_m_k": 1.1}, "thermodynamics": {"method": "Our harmonic sums over the same r²SCAN+rVV10 modes of our DFT code, at constant volume.", "known_error": "They weren't checked against measurements. They leave out anharmonicity, expansion, the glass transition and the configurational entropy.", "heat_capacity_j_per_g_k": {"100 K": 0.173, "150 K": 0.257, "200 K": 0.322, "250 K": 0.37, "300 K": 0.406, "400 K": 0.451, "500 K": 0.477, "600 K": 0.492}, "vibrational_entropy_at_300_k_j_per_k_and_mole_of_atoms": 20.5, "zero_point_energy_mev_per_atom": 66.6}, "vibrations": {"method": "Our sums over the same harmonic r²SCAN+rVV10 modes and Allen–Feldman diffusivities of our DFT code, with the cells pooled. A participation ratio is 1 where all atoms share a mode's energy equally.", "known_error": "They weren't checked against measurements. In four cells of various glasses, VASP's wavenumbers agreed within about 5 cm⁻¹ (root mean square). So small a cell describes the lowest band poorly, and overstates a localised mode's participation ratio.", "columns": ["per cent of the modes", "their mean diffusivity in mm²/s", "per cent of the conductivity at 300 K", "their mean participation ratio at Γ", "per cent of the infrared intensity at Γ, by the Born charges of every cell"], "by_wavenumber_per_cm": {"0 to 50": [1.6, 0.843, 5.7, 0.12, 0.2], "50 to 100": [8.3, 0.475, 16.6, 0.24, 1.2], "100 to 150": [11.0, 0.4, 18.1, 0.29, 2.2], "150 to 200": [9.4, 0.359, 13.6, 0.35, 4.5], "200 to 250": [8.2, 0.284, 9.0, 0.37, 5.5], "250 to 300": [6.9, 0.222, 5.7, 0.36, 7.0], "300 to 350": [7.2, 0.231, 5.8, 0.33, 8.9], "350 to 400": [6.6, 0.246, 5.3, 0.32, 8.9], "400 to 450": [6.3, 0.248, 4.7, 0.29, 11.9], "450 to 500": [6.3, 0.255, 4.5, 0.29, 12.8], "500 to 550": [6.4, 0.239, 4.0, 0.28, 10.5], "550 to 600": [6.1, 0.215, 3.1, 0.24, 7.5], "600 to 650": [4.9, 0.191, 2.0, 0.19, 4.8], "650 to 700": [4.1, 0.135, 1.1, 0.14, 4.3], "700 to 750": [3.1, 0.103, 0.6, 0.09, 3.2], "750 to 800": [2.0, 0.066, 0.2, 0.07, 3.1], "800 to 850": [1.2, 0.063, 0.1, 0.05, 2.3], "850 to 900": [0.4, 0.064, 0.0, 0.05, 1.0]}}, "dielectric_response": {"method": "Perturbation theory in r²SCAN+rVV10 by our DFT code, on a shifted 2×2×2 mesh, with the ions' part from the harmonic modes at Γ. One soft mode can dominate that part in a cell, so these are medians over every cell.", "known_error": "These weren't themselves checked against measurements. In 356 oxide cells both constants were a median 2% above those of a method in VASP, whose static constant erred by about 25% against measured oxides. That one was 1.6 to 1.8 times too high for five of nine films with much La or Zr, and only 0.4 to 0.6 of the four highest measured constants, those of Nb₂O₅, SrTa₂O₆, LaLuO₃ and a bismuth borate.", "electronic_dielectric_constant": 4.05, "static_dielectric_constant": 14.1, "mean_born_charges_e": {"Al": 2.82, "Ga": 2.88, "In": 3.24, "O": -2.08}}, "run_times": ["r²SCAN+rVV10 relaxation, perturbation theory with a field and Allen–Feldman sums in our DFT code, 6 runs (100 atoms): 533 to 702 s each on 16 vCPUs (AMD EPYC)."]}